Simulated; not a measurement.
{"formula": "NiPtTe4", "space_group": "P2/m", "property": "relaxed structure and formation energy", "method": {"name": "r²SCAN+rVV10", "program": "our DFT code", "known_error": "On layered crystals in our tests, it missed measured formation enthalpies by 0.08 eV per atom and volumes by 1.9% on average. Its competing phases and elements may have used any of our builds. Put on one zero, their energies agreed within 0.13 meV per atom in nine of ten, but about one magnetic run in fifty ended in another state."}, "notes": ["A learned potential took the relaxation's first steps, and DFT finished it. No distortion of lower symmetry was looked for, except any that an order of spins or orbitals brings, so the crystal may be unstable against one.", "The values with spin–orbit coupling rest on a further run, with no atom moved. All the others leave it out. In our tests on six compounds, our DFT code and VASP differed by 0.01 eV per atom on average in the coupling's effect on the formation energy.", "The hull is built from a list of measured and predicted phases of these elements, in the same method. Most of those were relaxed by a learned potential and then loosely by DFT, which in a few left the potential's cell as it was.", "In our tests the cohesive energies of 22 transition metals missed by 0.4 eV per atom on average, and a compound carries its elements' errors in proportion.", "The states at the Fermi level are averaged over about 0.1 eV.", "A label such as Te1 counts that element's sites, in the structure's order.", "The formation energy is relative to ferromagnetic fcc Ni, fcc Pt and trigonal Te.", "Our list of phases has no other structure of this formula, so none was compared.", "This is the lowest state found from 11 collinear starts."], "structure": {"cell": {"a": 5.285, "b": 3.946, "c": 6.851, "beta": 90.54}, "sites": [["Ni", "1a", 0, 0, 0], ["Pt", "1f", 0, 0.5, 0.5], ["Te", "2m", 0.2602, 0, 0.3276], ["Te", "2n", 0.2453, 0.5, 0.8448]], "relaxed_in": "r²SCAN+rVV10", "before_relaxation": {"source": "a calculated one from the Alexandria database", "space_group": "P2/m", "cell": {"a": 5.339, "b": 3.993, "c": 6.926, "beta": 90.44}, "sites": [["Ni", "1a", 0, 0, 0], ["Pt", "1f", 0, 0.5, 0.5], ["Te", "2m", 0.2566, 0, 0.3249], ["Te", "2n", 0.2439, 0.5, 0.8441]]}}, "values": {"formation_energy_eV_per_atom": -0.326, "energy_above_hull_meV_per_atom": 10, "cohesive_energy_eV_per_atom": 3.83, "band_gap_eV": 0.0, "states_at_fermi_level_per_eV_per_atom": 0.48, "unenhanced_sommerfeld_coefficient_mJ_per_K2_per_mol_of_atoms": 1.13, "density_g_per_cm3": 8.88, "volume_Å3_per_atom": 23.81, "magnetic_order": "none", "formation_energy_with_spin_orbit_eV_per_atom": -0.313, "band_gap_with_spin_orbit_eV": 0.0, "states_at_fermi_level_with_spin_orbit_per_eV_per_atom": 0.49, "dimensions_of_bonding": 2, "is_polar": false, "nearest_neighbours_Å": {"Ni–Te": 2.59, "Pt–Te": 2.68}, "neighbours": {"Ni": "6 Te (4 at 2.59 and 2 at 2.62 Å) [NiTe₆ octahedron, angles 81 to 99°]", "Pt": "6 Te (2 at 2.68 and 4 at 2.69 Å) [PtTe₆ octahedron, angles 82 to 98°]", "Te1": "1 Ni at 2.62 Å and 2 Pt at 2.69 Å", "Te2": "2 Ni at 2.59 Å and 1 Pt at 2.68 Å"}, "shortest_distances_of_other_pairs_Å": {"Ni–Ni": 3.95, "Pt–Pt": 3.95, "Ni–Pt": 3.95}, "lowest_mixture_of_other_formulas": [{"formula": "NiTe2", "space_group": "P-3m1", "share_of_atoms": 0.5, "formation_energy_eV_per_atom": -0.245, "structure_is_from": "the Materials Project"}, {"formula": "PtTe2", "space_group": "P-3m1", "share_of_atoms": 0.5, "formation_energy_eV_per_atom": -0.427, "structure_is_from": "the Materials Project"}], "energy_above_that_mixture_meV_per_atom": 10}, "notes_on_the_results": {"notes": ["Through its 6 Te, Ni shares edges with 2 Ni and 4 Pt. Through its 6 Te, Pt shares edges with 4 Ni and 2 Pt.", "The strongest bonds, judged by their lengths, form layers, and the shortest contact between those is Te–Te at 3.42 Å.", "The relaxed crystal is itself among the listed phases, one from Alexandria."]}, "run_times": {"relaxation_and_ground_state": ["The learned potential PET-OMat, first guess at the structure, which DFT may not use (6 atoms): 13 s on 4 vCPUs (AMD EPYC).", "Our DFT code, r²SCAN+rVV10 single point, 8 runs (6 atoms): from 7 s (256 k-points, light settings) to 26 s (72 k-points, spin-polarised) on 4 vCPUs, summing to 1.8 min.", "Our DFT code, r²SCAN+rVV10 single point, 8 runs (spin-polarised, light settings): from 13 s (12 atoms, 120 k-points) to 32 s (12 atoms, 128 k-points) on 16 vCPUs (AMD EPYC), summing to 2.6 min.", "Our DFT code, r²SCAN+rVV10 relaxation, 5 runs: from 9 s (6 atoms, 280 k-points, 7 steps) to 66 s (12 atoms, 320 k-points, spin-polarised, 5 steps) on 16 vCPUs (AMD EPYC), summing to 2.9 min.", "Our DFT code, r²SCAN+rVV10 single point with band energies (6 atoms, 300 k-points, bands at 420 k-points): 14 s on 16 vCPUs (AMD EPYC).", "Our DFT code, r²SCAN+rVV10 single point with density of states (6 atoms, 144 k-points, 1,152-point k-mesh for the density of states): 10 s on 16 vCPUs (AMD EPYC).", "Our DFT code, r²SCAN+rVV10+SOC single point with density of states (6 atoms, 144 k-points, 1,152-point k-mesh for the density of states): 32 s on 16 vCPUs (AMD EPYC).", "Together these used 1.9 vCPU-hours."]}}